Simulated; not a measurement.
{"formula": "Cu2ZnIn2S5", "space_group": "Cm", "property": "point defect", "of": {"defect": "F on S's site", "site": ["S", "2a", 0.4963, 0, 0.7749]}, "method": {"name": "HSE06 supercell at one k-point, with the atoms held where r²SCAN left them after a search in PBEsol, and corrected for its size", "program": "VASP 6.6.1, with our DFT code for the band gap and the permittivities, and pydefect 0.10.1 for the correction"}, "notes": ["Only the nearest neighbours are listed, so longer bonds may be left out.", "A shallow level's depth isn't the hybrid's own, since the model takes its mass and permittivity from the study in r²SCAN.", "The remaining notes are on the crystal's structure and ground state.", "r²SCAN puts Cu's and Ag's filled d levels too high, so such a compound's gap is typically 0.6 to 1.1 eV too narrow, and can close."], "values": {"host_band_gap_eV": 1.16, "stable_charges": [1, 0], "transition_levels": [{"charges": "+1/0", "above_valence_band_eV": 1.14, "below_conduction_band_eV": 0.02, "kind": "shallow donor"}]}, "structure": {"cell": {"a": 20.263, "b": 3.91, "c": 5.477, "beta": 105.68}, "sites": [["Cu", "2a", 0, 0, 0], ["Cu", "2a", 0.1998, 0, 0.2017], ["Zn", "2a", 0.4062, 0, 0.4154], ["In", "2a", 0.5965, 0, 0.6031], ["In", "2a", 0.8025, 0, 0.8183], ["S", "2a", 0.1005, 0, 0.3269], ["S", "2a", 0.3004, 0, 0.5311], ["S", "2a", 0.4963, 0, 0.7749], ["S", "2a", 0.7001, 0, 0.98], ["S", "2a", 0.9073, 0, 0.1755]], "relaxed_in": "r²SCAN", "starting_structure": "a calculated one from the Materials Project"}, "ground_state": {"method": "r²SCAN", "program": "our DFT code", "energy_above_hull_meV_per_atom": 12, "magnetic_order": "none"}, "notes_on_the_results": {"notes": ["Charges from +1 to −1 were calculated, in a supercell of 50 atoms whose images lie 9.5 Å apart. There, at one mean-value k-point, away from Γ, VASP relaxed 13 defect structures with PBEsol, and then, with r²SCAN, the best at each charge that the defect held. A relaxation stops, often at its first step in the second functional, once it is predicted to gain under 4 meV more in the first or 8 meV in the second, and that gain is counted. One that runs out of steps may have up to 50 meV left. The size correction (after Kumagai and Oba) uses a static permittivity of 10.5 to 10.9 by axis, from our DFT code's perturbation theory with r²SCAN. That functional gives this crystal a direct gap of only 0.32 eV, so the permittivity is a rough one, from a coarse k-mesh that avoids the points of high symmetry. Of three sites it is on the one that is lowest at a charge of +1, by 0.04 and 0.31 eV in PBEsol. Its other charges were started only there, and on another site its levels may differ. Of the five sites that S has, only three were calculated.", "VASP then ran HSE06 on four of the defect's structures and on the perfect cell, with the atoms held. Those are the states that were stable in r²SCAN or might become so, and the hybrid hasn't tested any other charge. The valence-band top is the perfect cell's highest level, moved by r²SCAN's step from its k-point to the true top, and the gap of 1.2 eV is HSE06's by our DFT code.", "As the Fermi level rises through the gap, the defect's charge goes from +1 to 0. (+1/0) is shallow: no deeper state of its electron was found, and a hydrogen-like model with a calculated band mass of 0.14 free-electron masses binds it by roughly 0.017 eV. No negative state was found to be stable in the gap (though the crossing (+1/−1) lies only 0.20 eV inside the conduction band).", "Counting from the valence-band top, the study from r²SCAN's energies, in the same gap, has (+1/0) shallow, about 0.017 eV from the conduction-band bottom by a hydrogen-like model.", "At a charge of +1, it has 1 Zn at 2.01 Å and 1 In at 2.13 Å, where S had 1 Zn at 2.29 Å, 2 Cu at 2.30 Å and 1 In at 2.46 Å (of which 2 Cu are now 3.29 to 3.40 Å away), and lies 0.7 Å off the site."], "on_the_method": {"known_error": "Twenty donors' levels were 0.13 eV from measured ones on average, but the eight deeper than 0.1 eV were 0.3 off and the worst 1.2."}}, "run_times": {"this_property": ["Our DFT code, r²SCAN single point (10 atoms, 48 k-points): 11 s on 4 vCPUs (Intel Xeon 6975P-C).", "Our DFT code, HSE06 single point (10 atoms, 100 k-points): 2.9 min on 16 vCPUs (AMD EPYC).", "Our DFT code, r²SCAN single point with band energies (10 atoms, 100 k-points, bands at 4 k-points): 15 s on 4 vCPUs (AMD EPYC).", "Our DFT code, r²SCAN DFPT permittivity and Born charges with their ground state (10 atoms, 48 k-points): 2.2 min on 16 vCPUs (AMD EPYC).", "Our DFT code, r²SCAN DFPT Γ-point phonons with their ground state (10 atoms, 48 k-points): 14 min on 16 vCPUs (AMD EPYC).", "pydefect, finite-size charge corrections, 15 runs: 2 to 3 s each on 4 vCPUs, summing to 33 s.", "Its runs, timed or not, include those on the perfect crystal, and the semilocal search for the defect's structures."]}}